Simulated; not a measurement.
{"formula": "La2Pt8Sb", "space_group": "Amm2", "property": "Bader charges", "method": {"name": "r²SCAN, with Bader's analysis of the density", "program": "our DFT code", "known_error": "In our tests on over 100 crystals, our DFT code's and VASP's mean charges of an element differed by 0.01 e in the median, and by about 0.3 e at most, in perchlorates, where our DFT code's match a calculation with all the electrons."}, "notes": ["Sites are numbered by element in the order of the structure's list, and are given only where an element's atoms differ by 0.05 e or more.", "A Bader charge is not an oxidation state: in a salt it's usually smaller, and in an alloy it also counts how the atoms share the space.", "Our own script averages the atoms' charges, and gives any maximum of the density on a bond between two like atoms of a non-metal or metalloid to those atoms.", "Electrons between the atoms, as in an electride, count as an atom's unless the density has a maximum there.", "The values leave out spin–orbit coupling."], "values": {"mean_charges_e": {"La": 1.77, "Pt": -0.52, "Sb": 0.62}, "charges_of_unlike_sites_e": {"Pt1": -0.58, "Pt2": -0.9, "Pt3": -0.45, "Pt4": -0.49, "Pt5": -0.4}, "mean_basin_volumes_Å3": {"La": 20.6, "Pt": 19.8, "Sb": 19.2}}, "structure": {"cell": {"a": 4.325, "b": 18.066, "c": 5.603}, "sites": [["La", "4d", 0, 0.1289, 0], ["Pt", "2a", 0, 0, 0.447], ["Pt", "2b", 0.5, 0, 0.1474], ["Pt", "4d", 0, 0.2042, 0.4848], ["Pt", "4e", 0.5, 0.118, 0.462], ["Pt", "4e", 0.5, 0.2487, 0.7306], ["Sb", "2b", 0.5, 0, 0.7097]], "relaxed_in": "r²SCAN", "starting_structure": "a calculated one from the Open Quantum Materials Database"}, "ground_state": {"method": "r²SCAN", "program": "our DFT code", "energy_above_hull_meV_per_atom": 6, "magnetic_order": "none"}, "run_times": {"this_property": ["Our DFT code, r²SCAN single point with Bader charges (11 atoms, 384 k-points): 58 s on 4 vCPUs (AMD EPYC)."]}}